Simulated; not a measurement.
{"formula": "Te2Se", "space_group": "P6_3mc", "property": "spin–orbit splittings at the band edges", "method": {"name": "r²SCAN with spin–orbit coupling", "program": "dft", "known_error": "In our tests on 11 semiconductors with no atom heavier than tellurium, r²SCAN's split-off energies were typically 5% under the measured ones (in Carrier and Wei, arXiv:cond-mat/0403409), while its gaps are usually too narrow, and its spin splittings have had only one test against measurement (Sakano et al., arXiv:1205.3005)."}, "notes": ["The bands, and so the gap, were made self-consistent with spin–orbit coupling, with no atom moved.", "Coordinates of k are in the reciprocal axes of the conventional cell.", "The remaining notes are on the crystal's structure and ground state.", "Without spin–orbit coupling, a narrow gap in r²SCAN+rVV10 of a compound of Sb, Te, Hg or Tl can be too wide as well as too narrow.", "With spin–orbit coupling a gap in r²SCAN+rVV10 is usually too narrow, so it needn't be nearer the real one than the gap without."], "structure": {"cell": {"a": 4.07, "c": 12.738}, "sites": [["Te", "2a", 0, 0, 0], ["Te", "2b", "1/3", "2/3", 0.1472], ["Se", "2b", "1/3", "2/3", 0.7738]], "relaxed_in": "r²SCAN+rVV10", "starting_structure": "a calculated one from the Open Quantum Materials Database"}, "values": {"r²SCAN_gap_without_the_coupling_eV": 0.62, "r²SCAN_gap_with_the_coupling_eV": 0.31, "valence_top_at": "near k = (0.2, 0.2, 0)", "conduction_bottom_at": "near k = (0.02, 0, 0)", "valence_spin_splitting_meV": 87, "conduction_spin_splitting_meV": 150, "conduction_spin_splitting_coefficient_α_eV_Å": 2.3}, "ground_state": {"method": "r²SCAN+rVV10", "program": "dft", "energy_above_hull_meV_per_atom": 56, "magnetic_order": "none"}, "notes_on_the_results": {"notes": ["Without the coupling, neither edge is a threefold level that lies clear of the other bands, so no split-off energy is given.", "Spins at the valence edge: the band's two branches lie 87 meV apart. The edge is a valley away from the k-points at which time reversal makes them meet, so it has no Rashba coefficient. Of such points the band comes nearest to the edge at Γ, 158 meV lower, near which its branches part by 2αk, with α of 1.62 eV Å across [0 0 1] and next to nothing along it.", "Spins at the conduction edge: the band's two branches lie 147 meV apart. The edge lies 0.034 Å⁻¹ from Γ, where time reversal makes them meet, and 43 meV lower than the band there. Near Γ they part by 2αk, with a linear coefficient α of 2.33 eV Å across [0 0 1] and next to nothing along it. The spins circle round the point at right angles to k, in Rashba's pattern. Their component along any one axis makes up at most 50% of their squared length, with each direction of k weighted by its splitting squared.", "The remaining notes are on the crystal's structure and ground state.", "The crystal's relaxation began in space group Cmc2_1 with 6 atoms in the primitive cell, and ended within 0.03 Å of the higher symmetry of space group P6_3mc.", "The crystal lies 56 meV per atom above another structure of this formula, one from our own calculations in space group C2, whose strongest bonds, judged by their lengths, form chains."]}, "run_times": {"this_property": ["r²SCAN single point, 2 runs (6 atoms): 3 s (48 k-points) and 17 s (243 k-points) on 4 vCPUs (AMD EPYC).", "r²SCAN single point with band energies, 4 runs (6 atoms, 128 k-points): from 11 s (bands at 10 k-points) to 39 s (bands at 147 k-points) on 4 vCPUs (AMD EPYC), summing to 84 s.", "r²SCAN+SOC single point with band energies (6 atoms, 96 k-points, with a search for the band edges): 2.2 min on 16 vCPUs (AMD EPYC).", "Together these used 43 vCPU-minutes."]}}